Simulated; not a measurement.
{"formula": "Ca2Rh", "space_group": "Fm-3m", "property": "optical response and colour of a metal", "method": {"name": "r²SCAN", "program": "dft", "known_error": "In our tests on 21 metals, its reflectance near 633 nm missed the measured one by 4 percentage points in the median, but by 19 to 28 in copper, TiN and AuAl₂, and in an earlier test by 38 in VN."}, "notes": ["The spectrum is that of independent particles, without local fields or spin–orbit coupling. The free electrons' damping isn't calculated, but taken as 0.1 eV. The transitions between bands are smeared by 0.1 eV, and their lifetimes, which would smooth peaks and dips, are left out.", "A reflectance is a flat surface's at normal incidence, and the colour is that of its mirror reflection in daylight. They and ε are means over polarisations. The film is free-standing and has that mean ε, and the sunlight is AM1.5G. The sphere is far smaller than the wavelength, and a value for a range is a mean over photon energy. The dip is the lowest clear local minimum from 390 to 750 nm, and its place is only rough.", "The lowest plasmon is taken as the first energy at which ε₁ rises through zero with an ε₂ under 2, or under 5 if that zero is sharp. The strongest peak of energy loss can lie far higher.", "The remaining notes are on the crystal's structure and ground state.", "A real form can lie above another if it is made at high pressure or temperature. DFT can also misrank two forms, as r²SCAN puts rutile above anatase, and hcp Co above bcc."], "caution": "The crystal's structure or ground state is in some doubt; see the notes after the results.", "structure": {"cell": {"a": 6.878}, "sites": [["Ca", "8c", 0.25, 0.25, 0.25], ["Rh", "4a", 0, 0, 0]], "relaxed_in": "r²SCAN", "starting_structure": "a calculated one from the Materials Project"}, "values": {"unscreened_plasma_energy_of_free_electrons_eV": 3.77, "lowest_plasmon_eV": 0.81, "interband_onset_eV": 0.72, "width_of_clear_window_above_plasmon_eV": 0.0, "reflectance_percent": {"450 nm": 38, "550 nm": 55, "633 nm": 54, "650 nm": 55}, "permittivity_at_633_nm": {"ε1": -3.6, "ε2": 15}, "dip_in_reflectance": {"wavelength_nm": 460, "reflectance_percent": 37}, "interband_ε2": {"0.5 eV": 0.07, "0.75 eV": 1.4, "1 eV": 6.1, "1.25 eV": 13, "1.5 eV": 31, "2 eV": 15, "3 eV": 9.0, "5 eV": 3.0}, "plasmonic_quality_−ε1/ε2_at_633_nm": 0.24, "colour_CIELAB": {"L*": 78, "a*": -4, "b*": 14, "C*": 15}, "sunlight_absorbed_by_an_opaque_piece_percent": 49, "daylight_through_a_10_nm_film_percent": 35, "absorption_of_a_small_sphere_in_water_um2_per_um3": {"400 to 700 nm": 25, "700 to 1350 nm": 4.4}, "mean_interband_ε2_from_800_to_2500_nm": 10}, "ground_state": {"method": "r²SCAN", "program": "dft", "energy_above_hull_meV_per_atom": 118, "magnetic_order": "none"}, "notes_on_the_results": {"notes": ["With the transitions between bands, the lowest plasmon lies at 0.81 eV, where the mean ε₁ rises through zero and ε₂, with the free electrons' part, is 4.8. With such a loss a zero counts only if its width is under a fifth of its energy, and this one's width is 0.14 eV, which depends on the assumed damping.", "Up to 8 eV, the mean ε₂ of the transitions between bands has local peaks of 32 at 1.6 eV, 9.2 at 2.9 eV, 6.5 at 4.3 eV and 6.8 at 6.0 eV. It first reaches 1 at 0.72 eV. It is over 1 at the plasmon, so no clear window, in which it would stay under 1, opens there.", "Between 0.5 and 5 eV, a small sphere of it in water absorbs with its most prominent peak at 3.72 eV, where its cross-section for each volume is 119 μm² per μm³ and ε is −2.6 + 3.1i. The sphere's plasmon needs ε₁ near −3.5 and a small ε₂.", "The remaining notes are on the crystal's structure and ground state.", "Another structure of this formula, one from Alexandria in space group I4/mcm, lies 101 meV per atom below the crystal."]}, "run_times": {"this_property": ["r²SCAN single point with independent-particle optics (3 atoms, 9×9×9 k-mesh, 38 empty bands): 54 s on 4 vCPUs (AMD EPYC)."]}}